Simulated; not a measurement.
{"formula": "Ba2Ga6O11", "space_group": "Pnnm", "property": "refractive index and optical absorption", "method": {"name": "r²SCAN by independent particles, moved to HSE06's gap, without excitons, local fields, phonons or spin–orbit coupling", "program": "dft", "known_error": "In our tests on 54 crystals with direct gaps over 1.2 eV, it missed the refractive index measured below the gap by 3% on average, while Abbe numbers were about a quarter too high, and absorption near the edge was often only half the measured."}, "notes": ["The remaining notes are on the crystal's structure and ground state.", "The gap in r²SCAN is typically 20 to 30% too narrow, by our tests."], "values": {"refractive_index_at_long_wavelengths": 1.81, "electronic_permittivity": 3.27, "refractive_index_at_589_nm": 1.84, "refractive_index_at_589_nm_by_polarisation": {"along a": 1.83, "along b": 1.84, "along c": 1.84}, "birefringence_at_long_wavelengths": 0.002, "birefringence_at_589_nm": 0.002, "abbe_number": 44, "onset_of_direct_absorption_at_1_per_μm_eV": 5.0, "onset_above_band_gap_eV": 0.46, "onset_of_direct_absorption_at_10_per_μm_eV": 5.6, "direct_absorption_at_589_nm_per_μm": 0, "efficiency_of_an_ideal_solar_cell_0.5_μm_thick_by_direct_absorption_percent": 0.0}, "structure": {"cell": {"a": 5.096, "b": 22.998, "c": 8.805}, "sites": [["Ba", "4g", 0.0335, 0.155, 0], ["Ba", "4g", 0.3936, 0.6402, 0], ["Ga", "2a", 0, 0, 0], ["Ga", "2c", 0, 0.5, 0], ["Ga", "4e", 0, 0, 0.3328], ["Ga", "8h", 0.0103, 0.4272, 0.3207], ["Ga", "8h", 0.1137, 0.2868, 0.2058], ["O", "4g", 0.0605, 0.2989, 0], ["O", "4g", 0.3275, 0.0546, 0], ["O", "4g", 0.3279, 0.456, 0], ["O", "8h", 0.0063, 0.6529, 0.3208], ["O", "8h", 0.0278, 0.7835, 0.2632], ["O", "8h", 0.1442, 0.951, 0.1633], ["O", "8h", 0.1777, 0.548, 0.1576]], "relaxed_in": "r²SCAN", "starting_structure": "a calculated one from the Materials Project"}, "ground_state": {"method": "r²SCAN", "program": "dft", "energy_above_hull_meV_per_atom": 0, "magnetic_order": "none"}, "notes_on_the_results": {"notes": ["Every transition is moved up by 1.06 eV, which makes the least direct gap 4.61 eV, as in HSE06. The band gap in HSE06 is 4.54 eV, and without phonons nothing is absorbed between the two.", "The transition across r²SCAN's least direct gap, at Γ, is weak: its Kane energy 2|p|²/m is 0.25 eV, as a mean over polarisations (0.28 along a, 0.46 along b and 0.00 along c). That is summed over the 2 transitions within about 0.03 eV of the lowest. The first transition at that point whose mean Kane energy is 1 eV or more lies 0.40 eV higher.", "Direct absorption that is under 1 per μm, but can still matter in a thick piece, begins at the least direct gap of 4.61 eV.", "The polarisations' onsets lie close together: their spread, from where one reaches 1 per μm to where all do, is 0.04 eV.", "Up to 12 eV, the mean ε₂, smoothed by 0.1 eV, has a peak of 3.3 at 9.9 eV.", "The onsets share the error of HSE06's gap. In our tests on crystals other than halides to which it gave 4 to 6 eV, HSE06 missed 14 measured band gaps by 0.4 eV on average, nearly always too narrow, and 28 edges of absorption by as much, either way."]}, "run_times": {"this_property": ["HSE06 single point with band energies (76 atoms, 6 k-points, bands at 6 k-points): 69 s on 32 vCPUs (AMD EPYC).", "r²SCAN single point with independent-particle optics (76 atoms, 18 k-points, 590 bands, k·p interpolation between the k-points): 2.4 min on 16 vCPUs (AMD EPYC).", "r²SCAN single point with independent-particle optics (76 atoms, 18 k-points, 1 k-point for the optics, 168 empty bands): 83 s on 16 vCPUs (AMD EPYC).", "Together these used 97 vCPU-minutes."]}}